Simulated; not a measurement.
{"formula": "YScSi2O7", "space_group": "C2", "property": "large polarons", "method": {"name": "r²SCAN, by Fröhlich's model and Feynman's solution of it, from the band masses, the Born charges and the vibrations at Γ", "program": "dft", "known_error": "In our tests on six simple semiconductors and halides, the electrons' coupling lay within 20% of the value that follows from measurements in five (listed by Devreese, arXiv:cond-mat/0004497) and was half of it in CuCl (whose measured phonon we took from memory), and holes, edges of d or f bands and compounds of Pb, Bi or Po weren't tested."}, "notes": ["Masses are in electron masses, at the polar phonons' energy from each band edge, and α is the Fröhlich coupling. The model leaves out short-range forces, which can trap a carrier whatever its α.", "Here k is in the reciprocal vectors of the cell that is given.", "The remaining notes are on the crystal's structure and ground state.", "The gap in r²SCAN is typically 20 to 30% too narrow, by our tests."], "caution": "Some of these results are doubtful; see the notes after them.", "values": {"electron_frohlich_coupling": 4.11, "electron_polaron_binding_meV": 336, "electron_polaron_mass_m_e": 5.5, "hole_frohlich_coupling": null, "hole_polaron_binding_meV": null, "hole_polaron_mass_m_e": null, "mean_longitudinal_polar_phonon_meV": 77}, "structure": {"cell": {"a": 6.716, "b": 8.68, "c": 4.683, "beta": 101.65}, "sites": [["Y", "2a", 0, 0, 0], ["Sc", "2a", 0, 0.3885, 0], ["Si", "4c", 0.2197, 0.7048, 0.4138], ["O", "2b", 0, 0.7426, 0.5], ["O", "4c", 0.1169, 0.2, 0.2804], ["O", "4c", 0.2144, 0.546, 0.2268], ["O", "4c", 0.2437, 0.3515, 0.7873]], "relaxed_in": "r²SCAN", "starting_structure": "a calculated one from the Materials Project"}, "ground_state": {"method": "r²SCAN", "program": "dft", "energy_above_hull_meV_per_atom": 0, "magnetic_order": "none"}, "notes_on_the_results": {"notes": ["ε∞ is 3.22 and ε₀ is 9.62, and 1/ε∞ − 1/ε₀, as a mean over directions, is 0.207. The longitudinal polar modes that screen most lie between 44 and 136 meV. One mean stands for them only roughly.", "Electrons, at the zone-boundary point k = (0, 1, 0): the conductivity mass is 2.1, and α uses ⟨√m⟩² = 2.1. Summed over the polar modes, α is 4.11, and with a mean phonon of 77 meV the length √(ħ/2mω) is 4.9 Å. The polaron is bound by 336 meV, and its mass is 5.5. So heavy a carrier, with so short a length, may really be a small polaron, which this model doesn't describe.", "Holes, at Γ: the conductivity mass is 2.6, and α uses ⟨√m⟩² = 3.1. Summed over the polar modes, α is 4.96, and with a mean phonon of 78 meV the length √(ħ/2mω) is 4.0 Å. The polaron is bound by 414 meV, and its mass is 24. With the band's anisotropy, the coupling is taken to add to the polaron's mass as α = 6.41 would in a round band. By direction and band, the masses run from about 1.1 to 6.3 or more, so one mass stands for them only roughly. The polaron's mass is unsure, since at so strong a coupling it rises steeply with any error in α, and the carrier may trap itself. None of these numbers for the holes counts as a value, since in r²SCAN another valley at the zone-boundary point k = (0, 0, 0.5), or a flat stretch of the band, lies within 0.05 eV of their edge, and the model leaves that out."]}, "run_times": {"this_property": ["r²SCAN DFPT Γ-point phonons, permittivity and Born charges with their ground state (11 atoms, 75 k-points, further k-points of its own for the field's response): 19 s on 16 vCPUs (AMD EPYC).", "r²SCAN single point with band energies, 5 runs (11 atoms, 75 k-points): from 8 s (bands at 5 k-points) to 19 s (bands at 105 k-points) on 4 vCPUs (AMD EPYC), summing to 61 s.", "Together these used 9.1 vCPU-minutes."]}}